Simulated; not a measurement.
{"series": "Wet etching by H₂O₂, as an oxidant, with 3 further water molecules: MH–H with two M′H₃ groups", "what_changes": "the elements M and M′", "about": "These values are gathered from the members' own records, and the series may have further members that aren't given here. A pair of members is compared in the methods that have both. The methods disagree on it if two put it in opposite orders, each by more than any stated margin, and it's otherwise too close to tell if one is within that margin. Signs are counted likewise. A percentage is null where the mean size is within the margin. Agreement between methods doesn't show that they're right.", "quantities": [{"quantity": "the free-energy barrier at 25 °C, in kJ/mol, as the largest rise from the separate reactants, their complex or an intermediate", "methods_and_checks": ["Each cluster is a free molecule, whose name gives the bond that breaks after a dash, or as atoms 1 and 2 of its SMILES, and one step's rate isn't a film's etch rate. The functionals' values are def2-TZVPD single points by PySCF 2.15.1, in SMD water unless another continuum is named, on B3LYP-D4's structures, which a learned potential proposed, and with B3LYP-D4's vibrations. Any CCSD(T) is Psi4 1.11's DLPNO, with MP2's correction to the basis limit and ωB97M-V's solvation. The separate reactants are the cluster alone, and the etchant with its waters, each at 1 mol/L but for water, which is pure. Every method's barrier is along the path whose top is the lowest found by ωB97M-V, though it may start from a minimum beside that path, and every method's highest free energy is on that same path, which needn't be the lowest by the other methods. These calculations missed their check against measurements. ωB97M-V's barriers are 13 kJ/mol (17%) off on average for molecules in water, and order 49 of 53 clearly different pairs rightly, but its differences are about as far off as the measured ones are large. Against films' etch rates it's 27 kJ/mol (30%) off for Si, Ge and their compounds, and 44 (54%) too low for metals' oxides. It orders only 24 of 35 clear pairs of films rightly, and wrongly makes nitride faster than silica in dilute HF, and Ge slower than Si in H₂O₂.", "In our oxidations by peroxides, ωB97M-V is on average 14 kJ/mol (about 12% of the barrier) above CCSD(T) at 100 highest saddles whose O–O is over 1.7 Å, by up to 49, but on average level with it at 292 shorter ones. So a barrier with a long O–O is probably too high, and its choice between two mechanisms with unlike O–O lengths is unreliable.", "The products' complex is the lowest oxidised form that was found, which may lie further steps beyond the last saddle."], "members": [{"member": "SiH(SiH₃)₂–H", "note": "Oxidation in several steps. Its record lists a doubt.", "ωB97M-V": 145.8, "PBE0-D3(BJ)": 132.1, "r²SCAN-D4": 103.1, "LC-ωPBE-D3(BJ)": 165.8, "CCSD(T)": 148.7, "ωB97M-V in C-PCM": 148.9}, {"member": "SiH(GeH₃)₂–H", "note": "Oxidation in several steps. Its record lists a doubt.", "ωB97M-V": 145.5, "PBE0-D3(BJ)": 131.4, "r²SCAN-D4": 100.6, "LC-ωPBE-D3(BJ)": 166.0, "ωB97M-V in C-PCM": 146.8}, {"member": "GeH(SiH₃)₂–H", "note": "Oxidation in one step. Its record lists a doubt.", "ωB97M-V": 163.7, "PBE0-D3(BJ)": 126.6, "r²SCAN-D4": 87.8, "LC-ωPBE-D3(BJ)": 185.9, "ωB97M-V in C-PCM": 169.5}, {"member": "GeH(GeH₃)₂–H", "note": "Oxidation in one step. Its record lists a doubt.", "ωB97M-V": 159.6, "PBE0-D3(BJ)": 123.5, "r²SCAN-D4": 85.6, "LC-ωPBE-D3(BJ)": 181.5, "CCSD(T)": 132.1, "ωB97M-V in C-PCM": 172.5}], "agreement": {"margin": 4.0, "all methods": {"on_each_member's_sign": {"agree": 4, "disagree": 0}, "on_each_pair's_order": {"agree": 0, "disagree": 4, "too_close_to_tell": 2}}, "PBE0-D3(BJ) against ωB97M-V": {"on_each_member's_sign": {"agree": 4, "disagree": 0}, "on_each_pair's_order": {"agree": 0, "disagree": 4, "too_close_to_tell": 2}, "mean_difference": -25.2, "mean_absolute_difference_as_percent_of_the_mean_size": 16.4, "mean_absolute_difference_in_changes_between_members_as_percent_of_their_mean_size": 134.8}, "r²SCAN-D4 against ωB97M-V": {"on_each_member's_sign": {"agree": 4, "disagree": 0}, "on_each_pair's_order": {"agree": 0, "disagree": 4, "too_close_to_tell": 2}, "mean_difference": -59.4, "mean_absolute_difference_as_percent_of_the_mean_size": 38.6, "mean_absolute_difference_in_changes_between_members_as_percent_of_their_mean_size": 188.2}, "LC-ωPBE-D3(BJ) against ωB97M-V": {"on_each_member's_sign": {"agree": 4, "disagree": 0}, "on_each_pair's_order": {"agree": 5, "disagree": 0, "too_close_to_tell": 1}, "mean_difference": 21.2, "mean_absolute_difference_as_percent_of_the_mean_size": 13.8, "mean_absolute_difference_in_changes_between_members_as_percent_of_their_mean_size": 11.7}, "ωB97M-V in C-PCM against ωB97M-V": {"on_each_member's_sign": {"agree": 4, "disagree": 0}, "on_each_pair's_order": {"agree": 4, "disagree": 0, "too_close_to_tell": 2}, "mean_difference": 5.78, "mean_absolute_difference_as_percent_of_the_mean_size": 3.8, "mean_absolute_difference_in_changes_between_members_as_percent_of_their_mean_size": 54.8}, "CCSD(T) against ωB97M-V": {"on_each_member's_sign": {"agree": 2, "disagree": 0}, "on_each_pair's_order": {"agree": 0, "disagree": 1}, "mean_difference": -12.3, "mean_absolute_difference_as_percent_of_the_mean_size": 10.0, "mean_absolute_difference_in_changes_between_members_as_percent_of_their_mean_size": 220.3}}}, {"quantity": "the path's highest free energy above the separate reactants at 25 °C, in kJ/mol", "methods_and_checks": ["Each cluster is a free molecule, whose name gives the bond that breaks after a dash, or as atoms 1 and 2 of its SMILES, and one step's rate isn't a film's etch rate. The functionals' values are def2-TZVPD single points by PySCF 2.15.1, in SMD water unless another continuum is named, on B3LYP-D4's structures, which a learned potential proposed, and with B3LYP-D4's vibrations. Any CCSD(T) is Psi4 1.11's DLPNO, with MP2's correction to the basis limit and ωB97M-V's solvation. The separate reactants are the cluster alone, and the etchant with its waters, each at 1 mol/L but for water, which is pure. Every method's barrier is along the path whose top is the lowest found by ωB97M-V, though it may start from a minimum beside that path, and every method's highest free energy is on that same path, which needn't be the lowest by the other methods. These calculations missed their check against measurements. ωB97M-V's barriers are 13 kJ/mol (17%) off on average for molecules in water, and order 49 of 53 clearly different pairs rightly, but its differences are about as far off as the measured ones are large. Against films' etch rates it's 27 kJ/mol (30%) off for Si, Ge and their compounds, and 44 (54%) too low for metals' oxides. It orders only 24 of 35 clear pairs of films rightly, and wrongly makes nitride faster than silica in dilute HF, and Ge slower than Si in H₂O₂.", "In our oxidations by peroxides, ωB97M-V is on average 14 kJ/mol (about 12% of the barrier) above CCSD(T) at 100 highest saddles whose O–O is over 1.7 Å, by up to 49, but on average level with it at 292 shorter ones. So a barrier with a long O–O is probably too high, and its choice between two mechanisms with unlike O–O lengths is unreliable.", "The products' complex is the lowest oxidised form that was found, which may lie further steps beyond the last saddle."], "members": [{"member": "SiH(SiH₃)₂–H", "ωB97M-V": 145.8, "PBE0-D3(BJ)": 132.1, "r²SCAN-D4": 103.1, "LC-ωPBE-D3(BJ)": 165.8, "CCSD(T)": 148.7, "ωB97M-V in C-PCM": 148.9}, {"member": "SiH(GeH₃)₂–H", "ωB97M-V": 145.5, "PBE0-D3(BJ)": 131.4, "r²SCAN-D4": 100.6, "LC-ωPBE-D3(BJ)": 166.0, "ωB97M-V in C-PCM": 146.8}, {"member": "GeH(SiH₃)₂–H", "ωB97M-V": 163.7, "PBE0-D3(BJ)": 126.6, "r²SCAN-D4": 87.8, "LC-ωPBE-D3(BJ)": 185.9, "ωB97M-V in C-PCM": 169.5}, {"member": "GeH(GeH₃)₂–H", "ωB97M-V": 159.6, "PBE0-D3(BJ)": 123.5, "r²SCAN-D4": 85.6, "LC-ωPBE-D3(BJ)": 181.5, "CCSD(T)": 132.1, "ωB97M-V in C-PCM": 172.5}], "agreement": {"margin": 4.0, "all methods": {"on_each_member's_sign": {"agree": 4, "disagree": 0}, "on_each_pair's_order": {"agree": 0, "disagree": 4, "too_close_to_tell": 2}}, "PBE0-D3(BJ) against ωB97M-V": {"on_each_member's_sign": {"agree": 4, "disagree": 0}, "on_each_pair's_order": {"agree": 0, "disagree": 4, "too_close_to_tell": 2}, "mean_difference": -25.2, "mean_absolute_difference_as_percent_of_the_mean_size": 16.4, "mean_absolute_difference_in_changes_between_members_as_percent_of_their_mean_size": 134.8}, "r²SCAN-D4 against ωB97M-V": {"on_each_member's_sign": {"agree": 4, "disagree": 0}, "on_each_pair's_order": {"agree": 0, "disagree": 4, "too_close_to_tell": 2}, "mean_difference": -59.4, "mean_absolute_difference_as_percent_of_the_mean_size": 38.6, "mean_absolute_difference_in_changes_between_members_as_percent_of_their_mean_size": 188.2}, "LC-ωPBE-D3(BJ) against ωB97M-V": {"on_each_member's_sign": {"agree": 4, "disagree": 0}, "on_each_pair's_order": {"agree": 5, "disagree": 0, "too_close_to_tell": 1}, "mean_difference": 21.2, "mean_absolute_difference_as_percent_of_the_mean_size": 13.8, "mean_absolute_difference_in_changes_between_members_as_percent_of_their_mean_size": 11.7}, "ωB97M-V in C-PCM against ωB97M-V": {"on_each_member's_sign": {"agree": 4, "disagree": 0}, "on_each_pair's_order": {"agree": 4, "disagree": 0, "too_close_to_tell": 2}, "mean_difference": 5.78, "mean_absolute_difference_as_percent_of_the_mean_size": 3.8, "mean_absolute_difference_in_changes_between_members_as_percent_of_their_mean_size": 54.8}, "CCSD(T) against ωB97M-V": {"on_each_member's_sign": {"agree": 2, "disagree": 0}, "on_each_pair's_order": {"agree": 0, "disagree": 1}, "mean_difference": -12.3, "mean_absolute_difference_as_percent_of_the_mean_size": 10.0, "mean_absolute_difference_in_changes_between_members_as_percent_of_their_mean_size": 220.3}}}, {"quantity": "the free energy of the whole reaction with the neutral reagent, between separate molecules with no explicit water at 25 °C, in kJ/mol", "methods_and_checks": ["Each cluster is a free molecule, whose name gives the bond that breaks after a dash, or as atoms 1 and 2 of its SMILES, and one step's rate isn't a film's etch rate. The functionals' values are def2-TZVPD single points by PySCF 2.15.1, in SMD water unless another continuum is named, on B3LYP-D4's structures, which a learned potential proposed, and with B3LYP-D4's vibrations. Any CCSD(T) is Psi4 1.11's DLPNO, with MP2's correction to the basis limit and ωB97M-V's solvation. The separate reactants are the cluster alone, and the etchant with its waters, each at 1 mol/L but for water, which is pure.", "Against eight measured equilibria, ωB97M-V's net reactions are 28 kJ/mol (109%) too favourable for the four in which HF replaces a borate's OH, and 6 (47%) off on average for the rest."], "members": [{"member": "SiH(SiH₃)₂–H", "ωB97M-V": -398.8, "PBE0-D3(BJ)": -393.0, "r²SCAN-D4": -395.1, "LC-ωPBE-D3(BJ)": -399.4, "CCSD(T)": -409.6, "ωB97M-V in C-PCM": -396.2}, {"member": "SiH(GeH₃)₂–H", "ωB97M-V": -401.6, "PBE0-D3(BJ)": -395.4, "r²SCAN-D4": -398.2, "LC-ωPBE-D3(BJ)": -402.0, "CCSD(T)": -413.0, "ωB97M-V in C-PCM": -399.1}, {"member": "GeH(SiH₃)₂–H", "ωB97M-V": -346.0, "PBE0-D3(BJ)": -341.7, "r²SCAN-D4": -342.6, "LC-ωPBE-D3(BJ)": -346.3, "CCSD(T)": -354.8, "ωB97M-V in C-PCM": -339.3}, {"member": "GeH(GeH₃)₂–H", "ωB97M-V": -351.1, "PBE0-D3(BJ)": -346.7, "r²SCAN-D4": -348.1, "LC-ωPBE-D3(BJ)": -351.4, "CCSD(T)": -360.8, "ωB97M-V in C-PCM": -342.4}], "agreement": {"margin": 4.0, "all methods": {"on_each_member's_sign": {"agree": 4, "disagree": 0}, "on_each_pair's_order": {"agree": 4, "disagree": 0, "too_close_to_tell": 2}}, "PBE0-D3(BJ) against ωB97M-V": {"on_each_member's_sign": {"agree": 4, "disagree": 0}, "on_each_pair's_order": {"agree": 5, "disagree": 0, "too_close_to_tell": 1}, "mean_difference": 5.18, "mean_absolute_difference_as_percent_of_the_mean_size": 1.4, "mean_absolute_difference_in_changes_between_members_as_percent_of_their_mean_size": 3.3}, "r²SCAN-D4 against ωB97M-V": {"on_each_member's_sign": {"agree": 4, "disagree": 0}, "on_each_pair's_order": {"agree": 5, "disagree": 0, "too_close_to_tell": 1}, "mean_difference": 3.38, "mean_absolute_difference_as_percent_of_the_mean_size": 0.9, "mean_absolute_difference_in_changes_between_members_as_percent_of_their_mean_size": 1.0}, "LC-ωPBE-D3(BJ) against ωB97M-V": {"on_each_member's_sign": {"agree": 4, "disagree": 0}, "on_each_pair's_order": {"agree": 5, "disagree": 0, "too_close_to_tell": 1}, "mean_difference": -0.4, "mean_absolute_difference_as_percent_of_the_mean_size": 0.1, "mean_absolute_difference_in_changes_between_members_as_percent_of_their_mean_size": 0.5}, "CCSD(T) against ωB97M-V": {"on_each_member's_sign": {"agree": 4, "disagree": 0}, "on_each_pair's_order": {"agree": 5, "disagree": 0, "too_close_to_tell": 1}, "mean_difference": -10.2, "mean_absolute_difference_as_percent_of_the_mean_size": 2.7, "mean_absolute_difference_in_changes_between_members_as_percent_of_their_mean_size": 4.1}, "ωB97M-V in C-PCM against ωB97M-V": {"on_each_member's_sign": {"agree": 4, "disagree": 0}, "on_each_pair's_order": {"agree": 4, "disagree": 0, "too_close_to_tell": 2}, "mean_difference": 5.13, "mean_absolute_difference_as_percent_of_the_mean_size": 1.4, "mean_absolute_difference_in_changes_between_members_as_percent_of_their_mean_size": 10.6}}}]}